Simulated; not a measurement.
{"formula": "AgAl7", "space_group": "R-3m", "property": "Bader charges", "method": {"name": "r²SCAN, with Bader's analysis of the density", "program": "our DFT code", "known_error": "In our tests on over 100 crystals, our DFT code's and VASP's mean charges of an element differed by 0.01 e in the median, and by about 0.3 e at most, in perchlorates, where our DFT code's match a calculation with all the electrons."}, "notes": ["Sites are numbered by element in the order of the structure's list, and are given only where an element's atoms differ by 0.05 e or more.", "A Bader charge is not an oxidation state: in a salt it's usually smaller, and in an alloy it also counts how the atoms share the space.", "Our own script averages the atoms' charges, and gives any maximum of the density on a bond between two like atoms of a non-metal or metalloid to those atoms.", "Electrons between the atoms, as in an electride, count as an atom's unless the density has a maximum there."], "values": {"mean_charges_e": {"Ag": -0.59, "Al": 0.08}, "charges_of_unlike_sites_e": {"Al1": 0.0, "Al2": 0.01, "Al3": 0.01, "Al4": 0.28}, "mean_basin_volumes_Å3": {"Ag": 18.8, "Al": 15.7}}, "structure": {"cell": {"a": 2.85, "c": 54.905}, "sites": [["Ag", "3a", 0, 0, 0], ["Al", "3b", 0, 0, 0.5], ["Al", "6c", 0, 0, 0.1249], ["Al", "6c", 0, 0, 0.2501], ["Al", "6c", 0, 0, 0.375]], "relaxed_in": "r²SCAN", "starting_structure": "a calculated one from the Alexandria database"}, "ground_state": {"method": "r²SCAN", "program": "our DFT code", "energy_above_hull_meV_per_atom": 8, "magnetic_order": "none"}, "run_times": {"this_property": ["Our DFT code, r²SCAN single point with Bader charges (8 atoms, 784 k-points): 13 s on 4 vCPUs (AMD EPYC)."]}}